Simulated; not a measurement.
{"formula": "CsUO2(NO3)3", "space_group": "R-3c", "property": "orbital make-up of the electronic states", "method": {"name": "r²SCAN, with Löwdin's projections of the states", "program": "our DFT code", "known_error": "In our tests on 61 crystals, our DFT code and VASP agreed within 0.05 eV on a centre and 1 point on a share nine times in ten, but another choice of orbitals often changes a share by 10 to 60% of itself, and typically moves a centre by 0.1 eV, or by 0.3 for an early metal's d and 0.7 for a metal's p."}, "notes": ["Our DFT code projects the states on free atoms' orbitals, made orthogonal by Löwdin's method, and our own script averages over energy, so counts and shares are approximate.", "A shell's centre is the mean energy of the middle 80% of its filled states, over all its element's atoms, and its marks are the means around their 10% and 90% points. Its count includes its share of the bonds, so a formally empty shell has one too.", "What a shell has below the lowest energy that is counted, as in the 2s bands of N, O and F, is left out, so its count can be short.", "Energies are from the valence-band top, and states are counted down to −12 eV, or −17 for Cs 5p. A shell may have gaps between its marks, so its centre is a mean and needn't be a level. Weight in a distant band can pull a mark far out, and the centre too.", "In reality the 5f states of U are much changed by spin–orbit coupling and by correlation, which are left out, so their figures are only a rough guide.", "The shares of the highest filled and the lowest empty state are means over any states that are degenerate with them. Those within 0.3 eV can differ, since a flatter band nearby can outweigh that state.", "The rest of the states lies in shells that aren't named, such as most elements' outer s, or in no orbital, as between the atoms. Most metals' empty p shells aren't projected on, so their neighbours' counts and shares take in part of that weight.", "The empty d shell of Cs isn't projected on, so the other atoms' shares take in part of that weight.", "The d shell of U is wide enough to take in part of the neighbours' states, so its weight in the filled states can be too high.", "These states are calculated without spin–orbit coupling, which would split Cs 5p.", "The remaining notes are on the crystal's structure and ground state.", "Where empty 5f levels set the gap, that in r²SCAN can be far narrower than a hybrid functional's, and we haven't tested it against measurement.", "With spin–orbit coupling a gap in r²SCAN is usually too narrow, so it needn't be nearer the real one than the gap without."], "values": {"filled_shells": {"Cs 5p": {"electrons_per_atom": 6.0, "centre_eV": -4.82, "lower_mark_eV": -4.9, "upper_mark_eV": -4.3}, "U 6d": {"electrons_per_atom": 1.7, "centre_eV": -3.07, "lower_mark_eV": -7.5, "upper_mark_eV": -1.1}, "U 5f": {"electrons_per_atom": 2.6, "centre_eV": -1.14, "lower_mark_eV": -3.2, "upper_mark_eV": -0.1}, "N 2p": {"electrons_per_atom": 1.8, "centre_eV": -7.21, "lower_mark_eV": -7.4, "upper_mark_eV": -6.6}, "O 2p": {"electrons_per_atom": 4.4, "centre_eV": -2.41, "lower_mark_eV": -7.5, "upper_mark_eV": -0.3}}, "shares_within_0.3_eV_of_the_valence_band_top_percent": {"O 2p": 82, "U 5f": 12, "U 6d": 1, "the rest": 4}, "shares_within_0.3_eV_of_the_conduction_band_bottom_percent": {"U 5f": 97, "O 2p": 2, "the rest": 1}, "shares_of_the_highest_filled_state_percent": {"O 2p": 69, "U 5f": 26, "the rest": 5}, "shares_of_the_lowest_empty_state_percent": {"U 5f": 98, "O 2p": 1, "the rest": 1}}, "structure": {"cell": {"a": 9.688, "c": 19.514}, "sites": [["Cs", "6b", 0, 0, 0], ["U", "6a", 0, 0, 0.25], ["N", "18e", 0.3012, 0, 0.25], ["O", "12c", 0, 0, 0.1595], ["O", "18e", 0.4262, 0, 0.25], ["O", "36f", 0.0384, 0.4999, 0.9123]], "relaxed_in": "r²SCAN", "starting_structure": "a calculated one from the Materials Project"}, "ground_state": {"method": "r²SCAN", "program": "our DFT code", "energy_above_hull_meV_per_atom": 0, "magnetic_order": "none"}, "notes_on_the_results": {"notes": ["The highest energy at which Cs 5p holds most of the states is −4.69 eV, and the next band begins 1.60 eV above that."]}, "run_times": {"this_property": ["Our DFT code, r²SCAN single point with density of states (32 atoms, 4×4×4 k-mesh, 8×8×8 k-mesh for the density of states): 39 s on 16 vCPUs (AMD EPYC)."]}}